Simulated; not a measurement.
{"formula": "Pb2CdO2ICl", "space_group": "Cm", "property": "refractive index and optical absorption", "method": {"name": "r²SCAN with spin–orbit coupling, by independent particles, with the shift that would give HSE06's gap without the coupling, and without excitons, local fields or phonons", "program": "dft", "known_error": "In our tests it missed 15 measured gaps of compounds of Tl, Pb or Bi by 0.4 eV on average, mostly too low, and eight refractive indices were 4% too high."}, "notes": ["Each transition is smeared by 0.1 eV, which limits how well an onset is placed.", "Local fields would lower the index and the absorption most for light polarised perpendicular to its layers. In our tests on four layered semiconductors, that index less the one within the layers was 0.2 to 0.6 too high, so a large birefringence may be half the real one, and a small one many times too small or of the wrong sign.", "In our tests on five halides of Tl or Pb, HSE06's gap with the coupling was 0.4 to 1.0 eV narrower than the measured one.", "The remaining notes are on the crystal's structure and ground state.", "The gap of an oxide of Zn, Cd, In or tetravalent Sn in r²SCAN+rVV10 is often half the real one.", "With spin–orbit coupling a gap in r²SCAN+rVV10 is usually too narrow, so it needn't be nearer the real one than the gap without."], "values": {"refractive_index_at_long_wavelengths": 2.3, "electronic_permittivity": 5.3, "refractive_index_at_589_nm": 2.44, "refractive_index_at_589_nm_by_polarisation": {"at 47° from c": 2.34, "along b": 2.46, "at 13° from a": 2.51}, "birefringence_at_long_wavelengths": 0.123, "birefringence_at_589_nm": 0.169, "abbe_number": 12, "onset_of_direct_absorption_at_1_per_μm_eV": 2.9, "onset_above_band_gap_eV": 0.22, "onset_of_direct_absorption_at_10_per_μm_eV": 3.68, "direct_absorption_at_589_nm_per_μm": 0, "efficiency_of_an_ideal_solar_cell_0.5_μm_thick_by_direct_absorption_percent": 5.1}, "structure": {"cell": {"a": 12.41, "b": 3.921, "c": 8.168, "beta": 123.68}, "sites": [["Pb", "2a", 0, 0, 0], ["Pb", "2a", 0.3724, 0, 0.5534], ["Cd", "2a", 0.1815, 0, 0.7582], ["O", "2a", -0.0081, 0, 0.7096], ["O", "2a", 0.3795, 0, 0.8376], ["I", "2a", 0.7659, 0, 0.1014], ["Cl", "2a", 0.6228, 0, 0.4912]], "relaxed_in": "r²SCAN+rVV10", "starting_structure": "a calculated one from the Open Quantum Materials Database"}, "ground_state": {"method": "r²SCAN+rVV10", "program": "dft", "energy_above_hull_meV_per_atom": 12, "magnetic_order": "none"}, "notes_on_the_results": {"notes": ["Every transition is moved up by 0.47 eV, which without the coupling would make the least direct gap 3.18 eV, as in HSE06. The coupling narrows r²SCAN's least direct gap by 0.32 eV, to 2.38 eV, which the shift makes 2.85 eV. It narrows r²SCAN's band gap by 0.27 eV, and the same change turns the 2.95 eV in HSE06 into 2.68 eV.", "Some polarisation reaches 1 per μm at 2.85 eV, and at 3.13 eV all of them do, a spread of 0.27 eV. The first polarisation lies along a and the last nearly perpendicular to the ab plane, 85° apart.", "Up to 10 eV, the mean ε₂, smoothed by 0.1 eV, has peaks of 6.3 at 5.0 eV and 5.9 at 7.6 eV.", "Sunlight (AM1.5G) offers 4.2 mA/cm² above the band gap of 2.68 eV, of which a film 500 nm thick on a mirror, with no reflection at its front, absorbs 2.3 by direct transitions. With only the radiative loss of a perfect absorber with that gap, a film's efficiency would be 5.1%.", "Without the coupling, by the same functional and shift, absorption would reach 1 per μm at 3.22 eV, which is 0.27 eV above its band gap of 2.95 eV; the spread between polarisations would be 0.26 eV; the index at 589 nm would be 2.38; the Abbe number would be 14.8; a film's efficiency would be 2.3%."]}, "run_times": {"this_property": ["r²SCAN single point, 2 runs (7 atoms): 6 s (60 k-points) and 17 s (240 k-points) on 4 vCPUs (AMD EPYC).", "r²SCAN single point with band energies, 3 runs (7 atoms, 60 k-points): from 8 s (bands at 15 k-points) to 19 s (bands at 115 k-points) on 4 vCPUs (AMD EPYC), summing to 40 s.", "HSE06 single point with band energies (7 atoms, 72 k-points, bands at 4 k-points): 38 s on 16 vCPUs (Intel Xeon).", "r²SCAN+SOC single point with band energies (7 atoms, 60 k-points, with a search for the band edges over many further k-points): 10 s on 16 vCPUs (AMD EPYC).", "r²SCAN+SOC single point with independent-particle optics (7 atoms, 120 k-points, 3,240-point k-mesh for the optics, 148 bands): 5.0 min on 16 vCPUs (AMD EPYC).", "r²SCAN single point with independent-particle optics (7 atoms, 120 k-points, 3,240-point k-mesh for the optics, 74 bands): 64 s on 16 vCPUs (AMD EPYC).", "r²SCAN single point with independent-particle optics (7 atoms, 108 k-points, 74 bands, k·p interpolation between the k-points): 34 s on 4 vCPUs (AMD EPYC).", "Together these used 1.9 vCPU-hours."]}}